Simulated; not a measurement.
{"film": "amorphous Si₂N₂O", "guest": "Tl", "charge": "+1", "method": "Plane-wave PAW DFT in our DFT code, at Γ, in fixed periodic cells with one added atom of the guest. Many starts were proposed by a learned potential, and r²SCAN found every structure here, with a cutoff of 330 eV, coarse grids and a held total spin. Energies are single points at those structures, with a free spin and the program's search for lower electronic states, in r²SCAN, r²SCAN+rVV10 and PBEsol at 570 eV, and in HSE06 and DD-PBE0 at 510 eV. (The cutoffs are smooth, and the program's warnings quote their upper ends, 10% higher.) Another method may prefer another site, spin or path than r²SCAN's. DD-PBE0 is PBE0 with 1/ε∞ of exact exchange, here 0.3. A full shell with a wide gap was tested for a magnetic state only in r²SCAN. There is no spin–orbit coupling, and no thermal or zero-point term. A cell's highest filled and lowest empty Kohn–Sham levels are given where they lie at the guest, shifted for its images, which can put them outside the gap.", "cells": "The film is modelled by 6 periodic cells, with no surface, which were chosen from 32 for a low energy, a wide gap and few dangling bonds. First the learned potential PET-MAD-S 1.6 quenched 1 from the melt at a median rate of about 60 K/ps, with springs to keep hot anions from pairing; learned NEP potentials quenched 5 from the melt at a median rate of about 4 K/ps and a chosen density, with springs against gas molecules, and the learned PET-MAD-S 1.6 annealed those. r²SCAN, in an earlier build of our DFT code, then aged each by keeping whichever of over 100 local disturbances lowered it, and r²SCAN+rVV10 relaxed it to zero stress. This record uses 3 of them.", "check_against_measurements": "This film and charge haven't been checked. In the method's main check, which it missed, singly charged ions' barriers in SiO₂ and As₂Se₃ were about a quarter too low. Six looser comparisons were from 56% too low to 31% too high, and four disputed or doubtful measurements were missed by factors of 2 to 9.", "known_errors": "Cells' barriers scatter by a median 21% of their mean. A missed chain leaves a barrier too high, and a missed site too low. Searched twice as hard from another seed, 11 barriers under 2.8 eV moved by a mean of 7% (37% at worst). Higher ones are usually too high: 11 moved by a mean of 12% (39% at worst), mostly downwards. The RPA, at r²SCAN's structures, differed from 113 full shells' barriers by a mean of 4%, and VASP's r²SCAN from 14 barriers by 1%. In cells four times as large, 9 barriers at charge +1 moved by a mean of 1.4%, and 3 other saddles weren't found again. Real films have rarer and deeper traps, and other defects, than a few small cells do.", "film_alone": {"atoms_in_a_cell": {"N": 44, "O": 22, "Si": 44}, "density_g_per_cm3": 2.84, "r²SCAN_permittivity_at_Γ_as_a_median_of_three_cells": {"static": 6.3, "optical": 3.3}, "gap_at_Γ_eV": {"r²SCAN": 3.74, "r²SCAN+rVV10": 3.68, "PBEsol": 3.19, "HSE06": 4.68, "DD-PBE0": 5.89}, "flaws_summed_over_these_cells": {"O with 3 bonds": 1, "Si with 5 bonds": 1, "N with 4 bonds": 1, "N with 2 bonds": 1}}, "definitions": "A cell's barrier is the highest top on the lowest chain of hops found that takes the guest from its lowest site to a site at least 10 Å away, and counts from the lowest site. The search, in r²SCAN, pulled the guest from the low sites in many directions, ran elastic bands between some of them, converged the saddles that mattered, and relaxed to both sides of each. The other methods were run only at the first site and r²SCAN's one or two highest tops, so they can miss their own highest. It's that atom's own barrier, with no field and no other defect. The charge is the whole cell's, and the barrier has no correction for its images. The film's strain energy is that of its atoms as they stand, with the guest taken away, over the untouched film. Its lasting change compares the last site with the first, each emptied and relaxed. Two of the film's atoms count as bonded up to 0.33 Å over their covalent radii's sum, unless both are Si, Ge, B or P and they share two or more N, O or C neighbours. A bond is listed as broken or made only if their distance also changes by over 0.5 Å, and a metal's contacts with metals, Si or Ge aren't listed.", "this_charge's_mean_energy_over_the_stablest_at_mid-gap_eV": {"r²SCAN": 0.0, "HSE06": 0.0}, "methods_spread_percent_of_r²SCAN's": 9, "methods_agree_on_the_cells'_order": true, "by_cell": {"cell 1": {"search": "22 paths that a learned potential proposed, 276 pulls and 12 bands met 25 sites and 33 converged saddles, in 8,963 force calls, until nothing was left to try.", "r²SCAN": {"lowest_site": {"film's_bonds_changed": "none", "neighbours_Å": "O 2.63, O 2.64", "guest's_Bader_charge_e": 0.82, "cell's_moment_μB": 0, "film's_strain_energy_eV": 0.22, "atoms_within_3.6_Å_of_the_guest_xyz": "O -1.78 1.88 0.47; O 0.08 -1.59 -2.11; O -1.37 -1.92 1.34; N 3.07 0.67 -0.97; O 2.65 0.97 1.71; O 0.22 2.11 2.56; Si -1.09 2.65 1.75; Si 2.83 1.78 0.34; O -0.58 2.90 -1.64; N 1.68 2.98 -0.18; Si 1.39 -2.55 -1.81; N 1.30 -3.20 -0.25; N -2.63 -1.98 -1.14; N 1.06 -2.12 2.62; N 3.13 -1.52 0.74"}, "highest_top": {"distance_from_the_lowest_site_Å": 4.2, "film's_bonds_changed_since_then": {"broken": {"Si–N": 1}}, "neighbours_Å": "O 2.20, N 2.33, Si 2.45, N 2.53", "guest's_Bader_charge_e": 0.58, "cell's_moment_μB": 0, "highest_filled_level": {"over_the_film's_valence_edge_eV": -0.05, "share_on_the_guest": 0.18}, "lowest_empty_level": {"over_the_film's_valence_edge_eV": 2.69, "share_on_the_guest": 0.26}, "film's_strain_energy_eV": 3.54, "atoms_within_3.6_Å_of_the_guest_xyz": "O -0.01 -0.50 2.14; N -2.12 -0.93 0.29; Si -1.04 0.87 -2.04; N 2.24 0.30 -1.14; Si -1.59 -1.25 1.84; N 0.32 1.84 -2.23; Si 1.76 2.02 -1.22; O 1.75 2.42 0.40; Si 1.42 -1.36 2.30; Si -3.03 0.42 0.03; N -2.37 1.58 -1.27; O -1.21 -0.45 -2.94; N 1.58 -2.59 1.07; Si 3.23 -0.14 0.27; N 2.79 -0.46 1.92; Si 2.13 -0.73 -2.67"}, "hops": [{"neighbours_at_the_top_Å": "O 2.20, N 2.33, Si 2.45, N 2.53", "next_site_eV": 1.92, "neighbours_there_Å": "N 2.52, O 2.67, Si 2.97", "guest_moves_Å": 6.1, "film's_largest_move_Å": 0.2}, {"top_eV": 4.22, "neighbours_at_the_top_Å": "N 2.49, O 2.50, O 2.52, Si 2.76, Si 2.88", "next_site_eV": 1.15, "neighbours_there_Å": "O 2.61, N 2.69", "guest_moves_Å": 5.0, "film's_largest_move_Å": 0.3, "lesser_sites_passed": 1}, {"top_eV": 2.07, "neighbours_at_the_top_Å": "O 2.35, O 2.58, O 2.62", "next_site_eV": 0.0, "neighbours_there_Å": "O 2.63, O 2.64", "guest_moves_Å": 4.2, "film's_largest_move_Å": 0.2}], "film's_bonds_changed_at_the_end": "none", "lasting_change_in_the_film_eV": 0.0}}, "cell 2": {"search": "3 paths that a learned potential proposed, 384 pulls (37 of them drawing together atoms of the film that had lost a bond) and 10 bands met 44 sites and 26 converged saddles, in 10,244 force calls, of which the last 7,215 gained little or nothing.", "r²SCAN": {"lowest_site": {"film's_bonds_changed": {"broken": {"Si–O": 2}, "made": {"Si–O": 1}}, "neighbours_Å": "O 2.69, N 2.69", "guest's_Bader_charge_e": 0.77, "cell's_moment_μB": 0, "film's_strain_energy_eV": -0.02, "atoms_within_3.6_Å_of_the_guest_xyz": "O 0.55 -2.15 1.51; N -1.39 2.30 0.09; N 2.37 0.92 -1.33; O 1.94 2.02 1.01; O 0.66 0.08 -2.94; N -3.07 -0.10 -0.81; Si -2.91 1.54 -0.39; N 3.05 -1.41 0.08; Si 2.23 -2.13 1.40; Si 2.99 -0.72 -1.45; O 0.51 -2.79 -1.89; N 0.09 2.15 2.75; Si -1.10 2.86 1.72; Si 0.72 -1.59 -3.06"}, "highest_top": {"distance_from_the_lowest_site_Å": 7.0, "film's_bonds_changed_since_then": {"broken": {"Si–N": 1, "Si–O": 1}, "made": {"Si–N": 1, "Si–O": 2}}, "neighbours_Å": "N 2.27, O 2.36, N 2.63, N 2.73, Si 2.88", "guest's_Bader_charge_e": 0.63, "cell's_moment_μB": 0, "highest_filled_level": {"over_the_film's_valence_edge_eV": 0.18, "share_on_the_guest": 0.29}, "film's_strain_energy_eV": 3.26, "atoms_within_3.6_Å_of_the_guest_xyz": "N 0.65 -0.65 2.08; O -1.98 -1.15 -0.56; N 2.60 0.05 0.35; N 1.20 1.83 -1.63; Si -2.50 0.20 -1.33; Si 2.11 -1.22 1.50; Si 2.29 1.73 -0.20; N -2.00 1.87 -0.92; Si -0.50 2.62 -1.68; Si -0.57 -1.31 2.97; Si -2.38 -2.27 0.51; O 2.03 -2.61 0.60; N -1.47 -2.45 1.95; N 1.80 2.78 1.04; Si 1.65 0.89 -3.04"}, "hops": [{"top_eV": 0.81, "neighbours_at_the_top_Å": "O 2.36, O 2.57, N 2.72", "next_site_eV": 0.3, "neighbours_there_Å": "O 2.47, O 2.52, N 2.72", "guest_moves_Å": 0.6, "film's_largest_move_Å": 1.4}, {"top_eV": 3.94, "neighbours_at_the_top_Å": "N 2.21, O 2.65, N 2.69, Si 2.78", "next_site_eV": 3.12, "neighbours_there_Å": "N 2.30, O 2.64, Si 3.05", "guest_moves_Å": 5.9, "film's_largest_move_Å": 1.3}, {"top_eV": 4.84, "neighbours_at_the_top_Å": "N 2.27, O 2.36, N 2.63, N 2.73, Si 2.88", "next_site_eV": 0.62, "neighbours_there_Å": "O 2.69, O 2.69, O 2.69", "guest_moves_Å": 4.2, "film's_largest_move_Å": 1.3}, {"top_eV": 3.39, "neighbours_at_the_top_Å": "O 2.38, N 2.56, N 2.58, O 2.66, Si 2.78", "next_site_eV": 1.16, "neighbours_there_Å": "O 2.64, O 2.68, Si 3.13", "guest_moves_Å": 5.1, "film's_largest_move_Å": 0.2}], "film's_bonds_changed_at_the_end": {"broken": {"Si–O": 1}, "made": {"Si–O": 2}}, "lasting_change_in_the_film_eV": 0.26}}, "cell 3": {"search": "21 paths that a learned potential proposed, 388 pulls and 16 bands met 87 sites and 63 converged saddles, in 14,616 force calls, of which the last 4,821 gained little or nothing.", "r²SCAN": {"lowest_site": {"film's_bonds_changed": "none", "neighbours_Å": "N 2.67", "guest's_Bader_charge_e": 0.75, "cell's_moment_μB": 0, "film's_strain_energy_eV": 0.22, "atoms_within_3.6_Å_of_the_guest_xyz": "N -0.71 2.57 0.16; N -1.15 -2.61 0.44; O 2.64 -1.16 0.36; O 1.71 -1.73 -1.75; O -0.77 -1.96 -2.29; N 2.70 0.97 -1.41; Si -1.78 -2.47 -1.13; Si 2.22 -0.34 -2.42; N -0.21 -1.22 3.07; N -1.63 1.42 2.61; Si -1.21 -2.34 2.17; Si -0.81 2.72 1.93; Si -2.34 2.52 -0.57; N 2.14 0.32 2.82"}, "highest_top": {"distance_from_the_lowest_site_Å": 3.7, "film's_bonds_changed_since_then": {"broken": {"Si–N": 1}}, "neighbours_Å": "N 2.18, N 2.37, O 2.47, Si 2.51, N 2.61, Si 2.76", "guest's_Bader_charge_e": 0.58, "cell's_moment_μB": 0, "highest_filled_level": {"over_the_film's_valence_edge_eV": -0.32, "share_on_the_guest": 0.22}, "lowest_empty_level": {"over_the_film's_valence_edge_eV": 2.05, "share_on_the_guest": 0.26}, "film's_strain_energy_eV": 4.38, "atoms_within_3.6_Å_of_the_guest_xyz": "N -0.77 2.02 -0.27; N -0.03 0.22 -2.36; O -1.47 -1.53 1.27; Si 1.84 -0.52 1.62; N 2.38 -0.86 -0.60; O 0.56 -0.35 2.65; Si -1.06 -0.48 2.50; Si 1.67 -0.67 -2.10; Si -0.79 1.87 -1.93; O -1.79 0.90 2.03; Si -1.86 2.22 0.97; Si 2.05 -2.50 -0.12; N 0.43 -3.19 -0.36; N 2.19 -2.16 1.57"}, "hops": [{"top_eV": 5.67, "neighbours_at_the_top_Å": "N 2.18, N 2.37, O 2.47, Si 2.51, N 2.61, Si 2.76", "next_site_eV": 1.46, "neighbours_there_Å": "O 2.51, N 2.52, N 2.68, N 2.74, Si 2.95", "guest_moves_Å": 5.6, "film's_largest_move_Å": 0.4}, {"top_eV": 4.91, "neighbours_at_the_top_Å": "O 2.39, O 2.49, O 2.50, N 2.60, Si 2.71, Si 3.11", "next_site_eV": 1.48, "neighbours_there_Å": "O 2.52, O 2.54, O 2.65, N 2.69, N 2.71", "guest_moves_Å": 5.8, "film's_largest_move_Å": 0.4}, {"top_eV": 5.64, "neighbours_at_the_top_Å": "N 2.52, N 2.65, O 2.68, N 2.76", "next_site_eV": 4.81, "neighbours_there_Å": "N 2.53, N 2.63, Si 3.05", "guest_moves_Å": 1.0, "film's_largest_move_Å": 2.4}], "film's_bonds_changed_at_the_end": {"broken": {"Si–N": 1, "Si–O": 1}, "made": {"Si–N": 1, "Si–O": 3}}, "lasting_change_in_the_film_eV": 4.73}}}, "doubts": ["Some of these results are doubtful; see the notes after them."], "notes_on_the_results": {"doubts": ["At the lowest site in cell 2, the guest binds to or undoes a flaw of the cell's own (O with 3 bonds), which may hold some of the charge, and may be rarer in a real film.", "In cell 3 the guest leaves the film damaged, so a lower way probably exists, which may be a collective one."]}, "run_times": ["further relaxations at one charge, in r²SCAN at the searches' cutoff, in our DFT code, 3 runs (111 atoms): 42 to 78 s each on one H100.", "a stretch of the search for hops, in r²SCAN at the searches' cutoff, in our DFT code, 7 runs (111 atoms): 285 to 698 s each on one H100.", "searches for saddles and their ends with a learned potential, and not DFT, 6 runs (111 atoms): 414 to 547 s each on one shared H100.", "saddles from proposed paths, in r²SCAN at the searches' cutoff, in our DFT code, 3 runs (111 atoms): 40 to 221 s each on one H100.", "single points in r²SCAN, with the search for lower states, in our DFT code, 9 runs (110 to 111 atoms): 44 to 370 s each on 8 vCPUs (AMD EPYC 9755).", "single points in r²SCAN, then r²SCAN+rVV10, then PBEsol, with the search for lower states, in our DFT code, 7 runs (111 atoms): 70 to 139 s each on 8 vCPUs (AMD EPYC 9755).", "single points in HSE06, then DD-PBE0, with the search for lower states, in our DFT code, 7 runs (111 atoms): 14 to 22 s each on one H100.", "relaxations of the film with the guest taken out, in r²SCAN at the searches' cutoff, in our DFT code, 3 runs (110 atoms): 146 to 219 s each on 4 vCPUs (AMD EPYC 9755).", "bands that could complete a lower chain, in r²SCAN at the searches' cutoff, in our DFT code, 3 runs (111 atoms): 21 to 35 s each on one H100."]}